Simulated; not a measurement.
{"formula": "Ba2Ni2US5", "space_group": "C2/m", "property": "altermagnetism and spin splitting", "method": {"name": "r²SCAN", "program": "dft", "known_error": "Its classing of a given order agreed with a second analysis for all 137 antiferromagnets in our tests, so it is as sure as the calculated order and structure."}, "notes": ["In the calculated order, spins are opposed in all of the Ni–U pairs at 3.16 Å and in none of the Ni–Ni pairs at 4.05 Å. The real crystal's pattern can be another.", "The values leave out spin–orbit coupling.", "The remaining notes are on the crystal's structure and ground state.", "A partly filled 5f shell has several states in r²SCAN, and a calculation can end in one that is up to 0.1 eV per atom above the lowest, with another gap and another ranking of the magnetic orders. In our tests, r²SCAN's volumes for metals with moments on uranium ran from 4% too small to 7% too large.", "The moments on uranium are the spins alone, without the orbital moment, which opposes the spin and is usually as large or larger. The real moments on uranium, and their order, may be quite different, and in many such metals they vanish.", "DFT can miss strong correlation in the 5f bands of uranium, so the real states at the Fermi level may be quite different.", "Without a U, r²SCAN can turn an insulating sulfide or selenide with moments into a metal, as r²SCAN did GaV₄S₈ in our tests, though most such metals had no gap in HSE06 either.", "r²SCAN can give a metal moments that are too large, or that the real one lacks, and can choose the wrong order."], "structure": {"cell": {"a": 13.478, "b": 4.055, "c": 9.114, "beta": 114.36}, "sites": [["Ba", "4i", 0.1776, 0, 0.6941], ["Ni", "4i", 0.4497, 0, 0.712], ["U", "2a", 0, 0, 0], ["S", "2d", 0, 0.5, 0.5], ["S", "4i", 0.1375, 0, 0.3101], ["S", "4i", 0.3888, 0, 0.0674]], "relaxed_in": "r²SCAN", "starting_structure": "a guess, made by putting other elements into another crystal's structure, and relaxing or resizing it with learned potentials"}, "values": {"is_altermagnet": false, "largest_spin_moment_within_a_sphere_μB": 1.82}, "ground_state": {"method": "r²SCAN", "program": "dft", "energy_above_hull_meV_per_atom": 11, "magnetic_order": "antiferromagnetic"}, "notes_on_the_results": {"notes": ["It isn't an altermagnet, since a translation takes one spin's atoms to the other's, which makes the two spins' bands the same at every k-point. None of the orders that were searched is one.", "The remaining notes are on the crystal's structure and ground state.", "Against the structure on which the magnetic orders were first compared, the lowest one's relaxation shifts atoms by up to 0.08 Å."]}}